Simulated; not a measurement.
{"formula": "CsDyCdSe3", "space_group": "Cmcm", "property": "relaxed structure and ground state", "method": {"name": "SCAN", "program": "VASP 6.6.1", "in_general": "The crystal is relaxed with density functional theory in VASP, a plane-wave PAW code, using SCAN, a meta-GGA functional, with spin. DFT starts from a learned potential's guess (PET-MAD or PET-OMat) where that lies near the starting structure, and from the starting structure too where the guess goes far. A few collinear magnetic orders are tried wherever a moment survives, and the relaxation keeps the starting symmetry unless such an order lowers it. All this is at 0 K, for perfectly ordered crystals, without zero-point energy, spin–orbit coupling, a Hubbard U or long-range dispersion forces. VASP gives the energies, forces and stresses, and our own optimiser moves the atoms and the cell, with the stress corrected for the finite cutoff.", "caveats": ["Holding 4f in the core can leave false steps in formation energy against La and Lu, which keep it in the valence. We haven't measured them in SCAN. A frozen 4f shell overstates the lanthanides' contraction. In our r²SCAN tests against measured cells, insulators' volumes were typically 2% too large with Pr or Nd and 1 to 2% too small with Dy to Tm, against 0.5% too large with Y, La or Lu.", "Our PAW files hold the 4f electrons of Dy in the core, as those of a trivalent ion, so its 4f moments and levels are left out unless a method treats that shell by name."]}, "notes": ["Dy is calculated as trivalent, with its 4f electrons held in the core, so their moment and levels are left out.", "Holding 4f in the core can leave false steps in formation energy against La and Lu, which keep it in the valence. We haven't measured them in SCAN. A frozen 4f shell overstates the lanthanides' contraction. In our r²SCAN tests against measured cells, insulators' volumes were typically 2% too large with Pr or Nd and 1 to 2% too small with Dy to Tm, against 0.5% too large with Y, La or Lu."], "structure": {"cell": {"a": 4.251, "b": 16.063, "c": 11.087}, "sites": [["Cs", "4c", 0, 0.2567, 0.25], ["Dy", "4a", 0, 0, 0], ["Cd", "4c", 0, 0.5416, 0.25], ["Se", "4c", 0, 0.9412, 0.25], ["Se", "8f", 0, 0.3817, 0.5449]], "relaxed_in": "SCAN", "starting_structure": "a measured one from the Crystallography Open Database", "before_relaxation": {"space_group": "Cmcm", "cell": {"a": 4.242, "b": 15.827, "c": 11.083}, "sites": [["Cs", "4c", 0, 0.2574, 0.25], ["Dy", "4a", 0, 0, 0], ["Cd", "4c", 0, 0.5417, 0.25], ["Se", "4c", 0, 0.9402, 0.25], ["Se", "8f", 0, 0.3798, 0.5453]]}}, "values": {"volume_Å3_per_atom": 31.55, "density_g_per_cm3": 5.66, "formation_energy_eV_per_atom": -1.554, "band_gap_eV": 2.61, "least_direct_gap_eV": 2.61, "magnetic_order_without_4f_moments": "none"}, "measured": ["Measured at 153 K: a = 4.242 Å, b = 15.827 Å and c = 11.083 Å (Mitchell et al., Inorganic Chemistry, 2003; COD 4313794). The relaxed volume is 1.7% larger. In the measured cell, the relaxed fractional coordinates put every atom within 0.03 Å of its measured place."], "notes_on_the_results": {"notes": ["Relaxed CsDyCdSe₃: space group Cmcm, 12 atoms in the primitive cell, 31.55 Å³ per atom, 5.66 g/cm³", "Neighbours: Cs has 8 Se (2 at 3.65, 4 at 3.83 and 2 at 3.84 Å). Dy has 6 Se (4 at 2.89 and 2 at 2.93 Å) [DySe₆ octahedron, angles 85 to 95°]. Cd has 4 Se (2 at 2.59 and 2 at 2.67 Å) [CdSe₄ tetrahedron, angles 106 to 123°]. Se1 has 2 Cd at 2.67 Å, 2 Dy at 2.93 Å and 2 Cs at 3.65 Å. Se2 has 1 Cd at 2.59 Å, 2 Dy at 2.89 Å and 3 Cs (2 at 3.83 and 1 at 3.84 Å). The shortest Dy–Cd distance is 3.56 Å.", "Formation energy: −1.554 eV per atom, from bcc Cs (space group Im-3m), hcp Dy (space group P6_3/mmc, with weak ferromagnetic 5d moments in SCAN), hcp Cd (space group P6_3/mmc) and trigonal Se (space group P3_121).", "Magnetism: no moments survive from a start with parallel spins. Dy's 4f moment is left out, since its 4f electrons are held in the core.", "Band gap (SCAN): 2.61 eV, direct, at Γ."]}, "run_times": {"this_calculation": ["VASP, SCAN single point, 2 runs (12 atoms): 5.5 min (20 k-points, spin-polarised, light settings) and 9.7 min (81 k-points) on 4 vCPUs (AMD EPYC).", "The learned potential PET-OMat, finite-difference Hessian to precondition DFT's relaxation (12 atoms): 10 s on 4 vCPUs (Intel Xeon).", "VASP, SCAN relaxation (12 atoms, 20 k-points, 3 steps): 3.2 min on 16 vCPUs (Intel Xeon).", "VASP, SCAN single point with band energies (12 atoms, 24 k-points, bands at 53 k-points): 6.3 min on 16 vCPUs (AMD EPYC).", "Together these used 3.6 vCPU-hours."]}}